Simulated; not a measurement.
{"formula": "GaBO3", "space_group": "Pnma", "property": "Bader charges", "method": {"name": "r²SCAN, with Bader's analysis of the density", "program": "our DFT code", "known_error": "In our tests on over 100 crystals, our DFT code's and VASP's mean charges of an element differed by 0.01 e in the median, and by about 0.3 e at most, in perchlorates, where our DFT code's match a calculation with all the electrons."}, "notes": ["A Bader charge is not an oxidation state: in a salt it's usually smaller, and in an alloy it also counts how the atoms share the space.", "Our own script averages the atoms' charges, and gives any maximum of the density on a bond between two like atoms of a non-metal or metalloid to those atoms.", "The remaining notes are on the crystal's structure and ground state.", "The gap in r²SCAN is typically 20 to 30% too narrow, by our tests."], "structure": {"cell": {"a": 5.533, "b": 7.349, "c": 4.351}, "sites": [["Ga", "4a", 0, 0, 0], ["B", "4c", 0.1288, 0.25, 0.4978], ["O", "4c", 0.0358, 0.25, 0.2072], ["O", "8d", 0.1855, 0.0898, 0.6486]], "relaxed_in": "r²SCAN", "starting_structure": "a calculated one from the Open Quantum Materials Database"}, "values": {"mean_charges_e": {"Ga": 2.08, "B": 2.43, "O": -1.5}, "mean_basin_volumes_Å3": {"Ga": 6.9, "B": 1.4, "O": 12.0}}, "ground_state": {"method": "r²SCAN", "program": "our DFT code", "energy_above_hull_meV_per_atom": 54, "magnetic_order": "none"}, "notes_on_the_results": {"notes": ["The remaining notes are on the crystal's structure and ground state.", "The crystal lies 54 meV per atom above another structure of this formula, a measured one (COD 1520321) in space group R-3c."]}, "run_times": {"this_property": ["Our DFT code, r²SCAN single point with Bader charges (20 atoms, 224 k-points): 29 s on 4 vCPUs (AMD EPYC)."]}}